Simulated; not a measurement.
{"formula": "Cr2AlC", "space_group": "R3m", "property": "optical response and colour of a metal", "method": {"name": "r²SCAN", "program": "dft", "known_error": "In our tests on 21 metals, its reflectance near 633 nm missed the measured one by 4 percentage points in the median, but by 19 to 28 in copper, TiN and AuAl₂, and in an earlier test by 38 in VN."}, "notes": ["The spectrum is that of independent particles, without local fields or spin–orbit coupling. The free electrons' damping isn't calculated, but taken as 0.1 eV. The transitions between bands are smeared by 0.1 eV, and their lifetimes, which would smooth peaks and dips, are left out.", "A reflectance is a flat surface's at normal incidence, and the colour is that of its mirror reflection in daylight. They and ε are means over polarisations. The film is free-standing and has that mean ε, and the sunlight is AM1.5G. The sphere is far smaller than the wavelength, and a value for a range is a mean over photon energy.", "These are the figures of the magnetic order that is given, and can change much with that order. The plasma energy and colour can be far off if the moments are false. Its magnetic order, with its orbitals, has less symmetry than the structure, and so adds to any difference between polarisations. Domains, or warmth, would average that part out.", "The lowest plasmon is taken as the first energy at which ε₁ rises through zero with an ε₂ under 2, or under 5 if that zero is sharp. The strongest peak of energy loss can lie far higher. Over 8 eV ε₁ often grazes zero, so the plasmon can be many eV wide, and another zero could have counted. Its energy hasn't been tested against measurement.", "The remaining notes are on the crystal's structure and ground state.", "r²SCAN puts the magnetic metals Cr, Fe and Co too low in energy beside many of their compounds, so one that has been made can seem unstable, most of all where that element is among its competing phases.", "r²SCAN can give a metal moments that are too large, or that the real one lacks, and can choose the wrong order."], "caution": "The crystal's structure or ground state is in some doubt; see the notes after the results.", "structure": {"cell": {"a": 2.847, "c": 19.235}, "sites": [["Cr", "3a", 0, 0, 0], ["Cr", "3a", 0, 0, 0.2192], ["Al", "3a", 0, 0, 0.4424], ["C", "3a", 0, 0, 0.6099]], "relaxed_in": "r²SCAN", "starting_structure": "a calculated one from the Alexandria database"}, "values": {"unscreened_plasma_energy_of_free_electrons_eV": 2.85, "polarisation_of_plasmon_and_onset": "across c", "lowest_plasmon_eV": 14.41, "interband_onset_eV": null, "reflectance_percent": {"450 nm": 44, "550 nm": 47, "633 nm": 48, "650 nm": 49}, "permittivity_at_633_nm": {"ε1": 7.0, "ε2": 19}, "interband_ε2": {"0.5 eV": 31, "0.75 eV": 23, "1 eV": 22, "1.25 eV": 23, "1.5 eV": 25, "2 eV": 19, "3 eV": 16, "5 eV": 14}, "colour_CIELAB": {"L*": 74, "a*": 1, "b*": 2, "C*": 3}, "sunlight_absorbed_by_an_opaque_piece_percent": 49, "daylight_through_a_10_nm_film_percent": 25, "width_of_hyperbolic_range_eV": null, "absorption_of_a_small_sphere_in_water_um2_per_um3": {"400 to 700 nm": 11, "700 to 1350 nm": 4.9}, "mean_interband_ε2_from_800_to_2500_nm": 24}, "ground_state": {"method": "r²SCAN", "program": "dft", "energy_above_hull_meV_per_atom": 18, "magnetic_order": "antiferromagnetic"}, "notes_on_the_results": {"notes": ["The free electrons' plasma energy is 2.85 eV (3.4 across c and 1.0 along c). The plasmon is given for light polarised across c, where the crystal conducts best. That polarisation's ε₁ first rises through zero at 0.94 eV, but with an ε₂ of 26 that is too damped to count as a plasmon. The lowest zero that is sharp, or has little loss, is the plasmon at 14.41 eV.", "For light polarised across c, the ε₂ of the transitions between bands is already over 1 at 0.3 eV, the lowest energy that is looked at, so no onset is given. A clear window, in which it stays under 1 just above the plasmon, is looked for only where the plasmon lies under 5 eV.", "At 633 nm, by axis, ε is 6.2 + 14i across c and 8.5 + 28i along c. Depending on the polarisation, it reflects 43% across c and 56% along c, a contrast of 13 points.", "The absorption of a small sphere of it in water has no strong, clear peak between 0.5 and 5 eV, but rises to 33 μm² per μm³ by 5 eV. The sphere's plasmon needs ε₁ near −3.5 and a small ε₂.", "From 0.3 eV, the lowest energy that is looked at, to 1.22 eV, ε₁ is negative for one polarisation and positive for another, and that is the widest of several such stretches. But to count as hyperbolic it has to be larger in size than ε₂ in both, and no such range is 0.05 eV wide. Within that stretch it comes nearest at 0.30 eV, where ε is −80 + 112i across c and 32 + 16i along c.", "The order of its spins splits polarisations that the structure makes alike, so its contrast between polarisations and any hyperbolic range may owe something to that order, and aren't given as values.", "The remaining notes are on the crystal's structure and ground state.", "The crystal lies 18 meV per atom above another structure of this formula, one from the Materials Project in space group P6_3/mmc.", "In its magnetic order, a distortion strains the crystal by up to 0.8% and shifts atoms by up to 0.03 Å, which is averaged out in the structure that is given."]}, "run_times": {"this_property": ["r²SCAN single point with independent-particle optics (8 atoms, 968 k-points, 50 empty bands, spin-polarised): 7.2 min on 16 vCPUs (AMD EPYC)."]}}